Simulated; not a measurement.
{"formula": "Mn3Pa2O8", "space_group": "C2/m", "property": "magnetic ground state among collinear orders", "method": {"name": "r²SCAN+U (U = 1.7 eV on Mn)", "program": "dft", "known_error": "On oxides and halides with a U in our tests, it told rightly whether a magnet has a net moment or is an antiferromagnet in 158 of 184, missed measured ordered moments by 0.3 μB on average, and gave an order to 10 of 11 that really have none."}, "notes": ["The moments are spins alone, and a site's is that within a sphere whose radius is about 0.4 of its atom's shortest bond.", "A label such as Mn1 counts that element's sites, in the structure's order.", "The values with spin–orbit coupling rest on a further run, with no atom moved and the spins started along c. All the others leave it out.", "Few compounds of Pa have been made, so a missing competing phase is likelier than usual.", "In our tests on oxides of divalent Mn or Ni, the gap in r²SCAN with a U was mostly too narrow, by up to 1.8 eV."], "caution": "Some of these results are doubtful; see the notes after them.", "structure": {"cell": {"a": 11.384, "b": 6.247, "c": 5.221, "beta": 111.12}, "sites": [["Mn", "2a", 0, 0, 0], ["Mn", "4h", 0, 0.2667, 0.5], ["Pa", "4i", 0.2705, 0, 0.8209], ["O", "4i", 0.1157, 0, 0.4397], ["O", "4i", 0.3858, 0, 0.5927], ["O", "8j", 0.1284, 0.2287, 0.9213]], "relaxed_in": "r²SCAN+U (U = 1.7 eV on Mn)", "starting_structure": "a calculated one from the Alexandria database"}, "values": {"magnetic_order": "antiferromagnetic", "kind_of_order_is_decided_in_this_method": true, "net_moment_μB_per_formula_unit": 0.0, "site_moments_μB": {"Mn1": [4.24, -4.24], "Mn2": [4.15, -4.15]}, "with_spin_orbit": {"sizes_of_spin_moments_μB": {"Mn": 4.18}}, "without_it_on_the_same_k_points": {"sizes_of_spin_moments_μB": {"Mn": 4.18}}, "list_of_orders": [{"order": "the ground state's order (spins opposed in all of the Mn2–Mn2 pairs at 2.95 Å, all of the Mn1–Mn2 pairs at 3.10 Å and none of the Mn1–Mn1 pairs at 5.23 Å)", "energy_meV_per_magnetic_atom": -31}, {"order": "spins opposed in all of the Mn2–Mn2 pairs at 2.95 Å, half of the Mn1–Mn2 pairs at 3.10 Å and all of the Mn1–Mn1 pairs at 5.23 Å", "energy_meV_per_magnetic_atom": -22}, {"order": "spins opposed in all of the Mn2–Mn2 pairs at 2.95 Å, half of the Mn1–Mn2 pairs at 3.10 Å and none of the Mn1–Mn1 pairs at 5.23 Å", "energy_meV_per_magnetic_atom": -22}, {"order": "parallel spins", "energy_meV_per_magnetic_atom": 0}]}, "ground_state": {"method": "r²SCAN+U", "program": "dft", "energy_above_hull_meV_per_atom": 92}, "notes_on_the_results": {"notes": ["By their coarse meshes of k-points, the list's energies can be several meV off.", "Spins are opposed in all of the Mn2–Mn2 pairs at 2.91 Å and in all of the Mn1–Mn2 pairs at 3.10 Å. The spins form alternating (110) layers, 1.4 to 2.5 Å apart.", "This is the lowest state found from 13 collinear starts. The list's distances and energies, per Mn, are from rougher runs with fewer k-points, on the structure relaxed from parallel spins. With the two compared states relaxed and with the full k-points, this state lies 32 meV per Mn below parallel spins. The list leaves out further states, from −19.6 up."]}}